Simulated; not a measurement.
{"formula": "RbBi(SCN)4", "space_group": "P2_12_12", "property": "effective masses", "method": {"name": "r²SCAN without spin–orbit coupling or phonons, as the bare bands' conductivity masses, averaged over each edge's carriers at 300 K", "program": "The DFT code and BoltzTraP2 26.3.1"}, "notes": ["A carrier's mass is the harmonic mean over directions.", "The distance to the next band is the least at one k-point, among the states within 0.1 eV of the edge.", "Spin–orbit coupling on its heavy atoms can change the masses markedly.", "Coordinates of k are in the reciprocal axes of the conventional cell.", "The remaining notes are on the crystal's structure and ground state.", "Without spin–orbit coupling, the gap in r²SCAN of a compound of Pb, Bi or Po can be far wider than the real one, as it is in PbTe and Bi₂Te₃.", "With spin–orbit coupling a gap in r²SCAN is usually too narrow, so it needn't be nearer the real one than the gap without."], "caution": "Some of these results are doubtful; see the notes after them.", "structure": {"cell": {"a": 7.886, "b": 11.153, "c": 6.583}, "sites": [["Rb", "2a", 0, 0, 0.1547], ["Bi", "2b", 0, 0.5, 0.5347], ["C", "4c", 0.0427, 0.3657, 0.9444], ["C", "4c", 0.196, 0.7562, 0.614], ["N", "4c", 0.1263, 0.4001, 0.8056], ["N", "4c", 0.2161, 0.6516, 0.598], ["S", "4c", 0.0744, 0.6796, 0.1275], ["S", "4c", 0.1645, 0.8987, 0.6387]], "relaxed_in": "r²SCAN", "starting_structure": "a measured one from the Crystallography Open Database"}, "values": {"electron_mass_mₑ": 1.6, "electron_masses_by_direction_mₑ": {"along c": 0.75, "along b": 2.7, "along a": 4.4}, "electron_density_of_states_mass_mₑ": 3.1, "effective_density_of_conduction_states_at_300_K_per_cm3": 1.4e+20, "conduction_bottom_at": "zone-boundary point k = (0.5, 0.5, 0.5)", "distance_to_the_next_conduction_band_eV": 0.0, "hole_mass_mₑ": 4.6, "hole_masses_by_direction_mₑ": {"along b": 2.9, "along c": 4.8, "along a": 9.4}, "hole_density_of_states_mass_mₑ": 9.3, "effective_density_of_valence_states_at_300_K_per_cm3": 7.1e+20, "valence_top_at": "near k = (0.39, 0, 0.5)", "distance_to_the_next_valence_band_eV": 0.0}, "ground_state": {"method": "r²SCAN", "program": "dft", "energy_above_hull_meV_per_atom": 250, "magnetic_order": "none"}, "notes_on_the_results": {"notes": ["Two bands meet at the conduction bottom, to within 5 meV.", "HSE06 puts the valence top at zone-boundary point k = (0, 0.5, 0), so the holes' masses may differ from these.", "The remaining notes are on the crystal's structure and ground state.", "The crystal's relaxation moved far from the starting structure."], "on_the_method": {"known_error": "We have no test on bands as narrow as its holes', whose masses depend strongly on the functional, and whose real carriers often hop as small polarons."}}, "run_times": {"this_property": ["r²SCAN single point with band energies, 6 runs (28 atoms, 18 k-points): from 16 s (bands at 24 k-points) to 86 s (bands at 320 k-points) on 16 vCPUs (AMD EPYC), summing to 5.6 min.", "r²SCAN single point with band energies (28 atoms, 18 k-points, bands at 2 k-points): 28 s on 4 vCPUs (AMD EPYC).", "BoltzTraP2, band interpolation and Boltzmann transport (28 atoms, 14 bands, 486 irreducible k-points): 9 s on 4 vCPUs (Intel Xeon).", "Together these used 92 vCPU-minutes."]}}